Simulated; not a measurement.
{"formula": "MoRh2Pd", "space_group": "Pmmn", "property": "relaxed structure and formation energy", "method": {"name": "r²SCAN", "program": "dft", "known_error": "On alloys and other crystals with few anions or none in our tests, it missed measured formation enthalpies by 0.05 eV per atom and volumes by 1.5% on average. Its competing phases and elements may have used any of our builds. Put on one zero, their energies agreed within 0.13 meV per atom in nine of ten, but about one magnetic run in fifty ended in another state."}, "notes": ["A learned potential took the relaxation's first steps, and DFT finished it. No distortion of lower symmetry was looked for, except any that an order of spins or orbitals brings, so the crystal may be unstable against one.", "The hull is built from a list of measured and predicted phases of these elements, in the same method. Most of those were relaxed by a learned potential and then loosely by DFT, which in a few left the potential's cell as it was.", "In our tests the cohesive energies of 22 transition metals missed by 0.4 eV per atom on average, and a compound carries its elements' errors in proportion.", "The states at the Fermi level are averaged over about 0.1 eV.", "The formation energy is relative to bcc Mo, fcc Rh and fcc Pd (ferromagnetic in r²SCAN, unlike the real metal; the moments lower that metal by about 10 meV per Pd atom).", "Our list of phases has no other structure of this formula, so none was compared."], "values": {"formation_energy_eV_per_atom": -0.17, "energy_above_hull_meV_per_atom": 41, "cohesive_energy_eV_per_atom": 5.32, "band_gap_eV": 0.0, "states_at_fermi_level_per_eV_per_atom": 0.72, "unenhanced_sommerfeld_coefficient_mJ_per_K2_per_mol_of_atoms": 1.69, "density_g_per_cm3": 11.87, "volume_Å3_per_atom": 14.28, "magnetic_order": "none", "dimensions_of_bonding": 3, "is_polar": false, "nearest_neighbours_Å": {"Mo–Rh": 2.68, "Rh–Pd": 2.69}, "neighbours": {"Mo": "8 Rh (4 at 2.68, 2 at 2.72 and 2 at 2.75 Å) and 4 Pd (2 at 2.72 and 2 at 2.77 Å) [anticuboctahedron]", "Rh": "4 Mo (2 at 2.68, 1 at 2.72 and 1 at 2.75 Å), 4 Pd (2 at 2.69, 1 at 2.72 and 1 at 2.78 Å) and 4 Rh (2 at 2.73, 1 at 2.74 and 1 at 2.79 Å) [anticuboctahedron]", "Pd": "8 Rh (4 at 2.69, 2 at 2.72 and 2 at 2.78 Å) and 4 Mo (2 at 2.72 and 2 at 2.77 Å) [anticuboctahedron]"}, "shortest_distances_of_other_pairs_Å": {"Pd–Pd": 3.86, "Mo–Mo": 3.9}, "lowest_mixture_of_other_formulas": [{"formula": "MoRh2", "space_group": "Pnma", "share_of_atoms": 0.469, "formation_energy_eV_per_atom": -0.256, "structure_is_from": "Alexandria"}, {"formula": "MoPd8", "space_group": "I4/mmm", "share_of_atoms": 0.281, "formation_energy_eV_per_atom": -0.092, "structure_is_from": "Alexandria"}, {"formula": "MoRh3", "space_group": "P6_3/mmc", "share_of_atoms": 0.25, "formation_energy_eV_per_atom": -0.262, "structure_is_from": "the Materials Project"}], "energy_above_that_mixture_meV_per_atom": 41}, "structure": {"origin_choice": 2, "cell": {"a": 4.358, "b": 5.536, "c": 4.734}, "sites": [["Mo", "2a", 0.25, 0.25, 0.177], ["Rh", "4e", 0.25, 0.0023, 0.6734], ["Pd", "2b", 0.25, 0.75, 0.1657]], "relaxed_in": "r²SCAN", "before_relaxation": {"source": "a calculated one from the Alexandria database", "space_group": "Pmmn", "origin_choice": 2, "cell": {"a": 4.397, "b": 5.587, "c": 4.779}, "sites": [["Mo", "2a", 0.25, 0.25, 0.1762], ["Rh", "4e", 0.25, 0.0021, 0.6733], ["Pd", "2b", 0.25, 0.75, 0.1652]]}}, "notes_on_the_results": {"notes": ["No lower state came from starting with parallel or opposed spins."]}, "run_times": {"relaxation_and_ground_state": ["The learned potential PET-MAD, first guess at the structure, which DFT may not use (8 atoms): 17 s on 4 vCPUs (AMD EPYC).", "r²SCAN single point, 10 runs (8 atoms): from 8 s (300 k-points, light settings) to 21 s (300 k-points, spin-polarised, light settings) on 4 vCPUs, summing to 2.3 min.", "r²SCAN single point, 2 runs (16 atoms, 150 k-points, spin-polarised, light settings): 9 to 14 s each on 16 vCPUs (AMD EPYC).", "r²SCAN relaxation (8 atoms, 336 k-points, 5 steps): 8 s on 16 vCPUs (AMD EPYC).", "r²SCAN single point with band energies (8 atoms, 360 k-points, bands at 320 k-points): 7 s on 16 vCPUs (AMD EPYC).", "Together these used 21 vCPU-minutes."]}}